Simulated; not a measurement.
{"formula": "Y3Ag3ZrSe8", "space_group": "R-3m", "property": "phonon spectrum", "method": {"name": "harmonic phonons by finite displacements in r²SCAN+rVV10", "program": "Our DFT code for the forces and phonopy 4.13 for the interpolation, with our own scripts for the force constants and sums", "known_error": "In our tests of r²SCAN, 11 of 136 crystals with a measured structure had an imaginary mode, and in 7 crystals whose lowest mode was at 20i to 73i cm⁻¹, VASP's lay within 9 cm⁻¹ of it."}, "notes": ["The force constants are from frozen waves at 4 distinct wavevectors, on a superlattice that is at least 16 Å across.", "The LO–TO splitting is from Born charges and ε∞ found by perturbation theory in our DFT code with r²SCAN.", "The optical frequencies at Γ are without the shift of the longitudinal modes.", "The zone's boundary is listed only where a wave doubles the cell.", "The dispersion's lines are in the reciprocal axes of the conventional cell, and run from Γ up to the wave that doubles the primitive cell. A point with * is interpolated, which is least sure for the lowest branches, and can make a real mode imaginary. At ζ = 0 the longitudinal modes have their shift for that direction.", "A negative frequency is an imaginary one.", "Wavevectors q are in the reciprocal axes of the conventional cell.", "The remaining notes are on the crystal's structure and ground state.", "r²SCAN+rVV10 puts Cu's and Ag's filled d levels too high, so such a compound's gap is typically 0.6 to 1.1 eV too narrow, and can close."], "caution": "Some of these results are doubtful; see the notes after them.", "structure": {"cell": {"a": 8.147, "c": 19.475}, "sites": [["Ag", "9d", 0.5, 0, 0.5], ["Y", "9e", 0.5, 0, 0], ["Zr", "3a", 0, 0, 0], ["Se", "6c", 0, 0, 0.2505], ["Se", "18h", 0.1597, 0.8403, 0.0792]], "relaxed_in": "r²SCAN+rVV10", "starting_structure": "a calculated one from the Alexandria database"}, "values": {"has_imaginary_modes": true, "most_imaginary_frequency_cm-1": -23, "most_imaginary_at": "Γ", "highest_frequency_cm-1": 233, "optical_frequencies_at_gamma_cm-1": [-23, -23, 19, 22, 41, 41, 42, 42, 58, 70, 76, 76, 85, 85, 88, 122, 123, 123, 125, 125, 126, 129, 129, 130, 130, 131, 134, 134, 154, 154, 158, 168, 174, 175, 175, 178, 180, 180, 201, 215, 217, 217], "highest_longitudinal_frequency_at_gamma_cm-1": 233, "frequencies_at_zone_boundary_cm-1": {"q = (0, 1/2, 1)": [15, 22, 24, 32, 33, 35, 41, 42, 42, 53, 56, 70, 75, 78, 79, 81, 105, 109, 111, 118, 123, 126, 127, 129, 130, 136, 136, 147, 151, 155, 156, 159, 164, 166, 167, 169, 170, 172, 181, 182, 194, 197, 201, 203, 205], "q = (0, 0, 3/2)": [22, 22, 31, 38, 39, 39, 43, 43, 54, 54, 65, 66, 66, 70, 74, 74, 75, 81, 108, 119, 119, 128, 128, 131, 131, 136, 136, 139, 147, 147, 150, 151, 151, 154, 165, 166, 176, 176, 176, 178, 178, 201, 206, 206, 233], "q = (1/2, 0, 1/2)": [29, 33, 36, 38, 39, 44, 44, 45, 46, 50, 52, 52, 56, 62, 63, 85, 104, 106, 106, 113, 115, 130, 131, 133, 139, 140, 140, 145, 148, 149, 153, 163, 163, 166, 167, 170, 171, 171, 173, 180, 187, 190, 194, 225, 226]}, "dispersion_cm-1": {"(ζ, 0, 0)": {"ζ = 0": [-23, -23, 0, 0, 0, 19, 22, 41, 41, 42, 43, 58, 70, 76, 77, 85, 86, 88, 122, 123, 125, 125, 125, 126, 129, 129, 130, 131, 134, 134, 146, 154, 158, 168, 174, 175, 175, 178, 180, 180, 201, 215, 217, 217, 226], "ζ = 3/4*": [28, 29, 32, 32, 35, 35, 42, 45, 49, 53, 59, 63, 66, 68, 72, 72, 89, 95, 112, 117, 123, 125, 132, 135, 136, 138, 139, 140, 141, 143, 152, 161, 163, 165, 166, 169, 172, 172, 174, 176, 179, 199, 203, 218, 222], "ζ = 3/2": [15, 22, 24, 32, 33, 35, 41, 42, 42, 53, 56, 70, 75, 78, 79, 81, 105, 109, 111, 118, 123, 126, 127, 129, 130, 136, 136, 147, 151, 155, 156, 159, 164, 166, 167, 169, 170, 172, 181, 182, 194, 197, 201, 203, 205]}, "(ζ, ζ, 0)": {"ζ = 0": [-23, -23, 0, 0, 0, 19, 22, 41, 41, 42, 43, 58, 70, 76, 77, 85, 86, 88, 122, 123, 125, 125, 125, 126, 129, 129, 130, 131, 134, 134, 146, 154, 158, 168, 174, 175, 175, 178, 180, 180, 201, 215, 217, 217, 226], "ζ = 1/3*": [22, 26, 31, 34, 38, 38, 42, 43, 47, 50, 59, 65, 67, 70, 71, 80, 103, 103, 114, 118, 118, 131, 131, 133, 136, 139, 140, 143, 143, 158, 158, 161, 163, 165, 166, 167, 172, 174, 177, 185, 188, 189, 203, 206, 218], "ζ = 1/2": [15, 22, 24, 32, 33, 35, 41, 42, 42, 53, 56, 70, 75, 78, 79, 81, 105, 109, 111, 118, 123, 126, 127, 129, 130, 136, 136, 147, 151, 155, 156, 159, 164, 166, 167, 169, 170, 172, 181, 182, 194, 197, 201, 203, 205]}, "(0, 0, ζ)": {"ζ = 0": [-23, -23, 0, 0, 0, 21, 22, 41, 41, 42, 42, 58, 76, 76, 83, 85, 85, 88, 122, 123, 123, 125, 125, 126, 129, 129, 130, 130, 131, 134, 134, 154, 154, 158, 168, 174, 175, 175, 178, 180, 180, 214, 217, 217, 233], "ζ = 3/4*": [15, 15, 20, 20, 27, 30, 42, 42, 42, 46, 46, 64, 73, 73, 80, 80, 81, 85, 112, 119, 119, 127, 127, 131, 131, 132, 132, 135, 140, 140, 140, 153, 153, 156, 167, 170, 175, 175, 176, 180, 180, 208, 212, 212, 233], "ζ = 3/2": [22, 22, 31, 38, 39, 39, 43, 43, 54, 54, 65, 66, 66, 70, 74, 74, 75, 81, 108, 119, 119, 128, 128, 131, 131, 136, 136, 139, 147, 147, 150, 151, 151, 154, 165, 166, 176, 176, 176, 178, 178, 201, 206, 206, 233]}}, "density_of_states": {"bin_width_cm-1": 20, "percent_of_modes": [1, 12, 12, 10, 4, 7, 15, 10, 18, 4, 6, 1], "percent_imaginary": 0.3}, "mean_frequency_cm-1": null, "zero_point_energy_meV_per_atom": null, "vibrational_entropy_J_per_K_mol_atoms": null, "isochoric_heat_capacity_J_per_K_mol_atoms": null}, "ground_state": {"method": "r²SCAN+rVV10", "program": "our DFT code", "energy_above_hull_meV_per_atom": 49, "magnetic_order": "none"}, "notes_on_the_results": {"notes": ["There are imaginary modes at 1 of the 4 wavevectors that were calculated. The lowest calculated mode is 23i cm⁻¹ at Γ. It has 59% of its kinetic energy on Ag, 21% on Se and 20% on Y, and moves the atoms mostly along c. Ag moves furthest. So the crystal would probably distort at 0 K, unless zero-point motion prevents it. Heat can make such a structure stable, which harmonic phonons can't show.", "The sums over the modes don't count as values, since they need every mode to be real. With every imaginary mode, which is 0.3% of all, taken as a real one of the same size, the sums over the zone give a mean frequency of 116 cm⁻¹, a zero-point energy of 21.7 meV per atom, and at 298 K an entropy of 44.2 and a heat capacity of 24.1 J/(K·mol of atoms)."]}, "run_times": {"this_property": ["Our DFT code, r²SCAN+rVV10 single point (15 atoms, 4×4×4 k-mesh): 16 s on 4 vCPUs (AMD EPYC).", "Our DFT code, r²SCAN+rVV10 single point, 49 runs: from 11 s (15 atoms, 4×4×4 k-mesh) to 56 s (30 atoms, 32 k-points) on 16 vCPUs, summing to 26 min.", "Our DFT code, r²SCAN DFPT permittivity and Born charges with their ground state (15 atoms, 4×4×4 k-mesh, further k-points of its own for the field's response): 72 s on 16 vCPUs (AMD EPYC).", "phonopy, phonon spectrum and thermal properties from given force constants (15 atoms): 3 s on 4 vCPUs (AMD EPYC).", "phonopy, phonon density of states from given force constants (15 atoms): 2 s on 4 vCPUs (AMD EPYC).", "phonopy, phonon dispersion from given force constants (15 atoms): 2 s on 4 vCPUs (AMD EPYC).", "Together these used 7.2 vCPU-hours."]}}